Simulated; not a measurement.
{"formula": "C12H18Al2Cl6S2", "space_group": "C2/c", "property": "relaxed structure and formation energy", "method": {"name": "r²SCAN+rVV10", "program": "dft", "known_error": "On molecular and organic crystals with hydrogen in our tests, none with a Hubbard U, it put 14 formation energies 0.1 eV per atom below their measured enthalpies, and made volumes 5% too small, on average. Its competing phases and elements may have used any of our builds. Put on one zero, their energies agreed within 0.13 meV per atom in nine of ten, but about one magnetic run in fifty ended in another state."}, "notes": ["The hull is built from a list of measured and predicted phases of these elements, in the same method. Most of those were relaxed by a learned potential and then loosely by DFT, which in a few left the potential's cell as it was.", "The formation energy leaves out zero-point energy, which matters with so much hydrogen.", "The cohesive energy is relative to free atoms, and not to free molecules.", "An organic compound can lie far above the hull and still keep, since its bonds change only over high barriers.", "The groups are judged by their atoms' distances, and leave out bonds to metals.", "A label such as C1 counts that element's sites, in the structure's order.", "Our list of phases has no other structure of this formula, so none was compared.", "In a crystal of molecules, the gap in r²SCAN+rVV10 was typically 35 to 45% narrower than by G₀W₀ in our tests."], "caution": "Some of these results are doubtful; see the notes after them.", "structure": {"cell": {"a": 18.17, "b": 10.844, "c": 13.141, "beta": 127.4}, "sites": [["Al", "8f", 0.1364, 0.1983, 0.2145], ["C", "8f", 0.0261, 0.1825, 0.7267], ["C", "8f", 0.0281, 0.4059, 0.7307], ["C", "8f", 0.0481, 0.0659, 0.6894], ["C", "8f", 0.0541, 0.2946, 0.7086], ["C", "8f", 0.1721, 0.5109, 0.0601], ["C", "8f", 0.2415, 0.0659, 0.8824], ["H", "8f", 0.0116, 0.0043, 0.8645], ["H", "8f", 0.0505, 0.5077, 0.216], ["H", "8f", 0.0711, 0.0855, 0.6313], ["H", "8f", 0.0952, 0.2941, 0.674], ["H", "8f", 0.1137, 0.4485, 0.0235], ["H", "8f", 0.1783, 0.4296, 0.6319], ["H", "8f", 0.1562, 0.5674, 0.9805], ["H", "8f", 0.2485, 0.1299, 0.9518], ["H", "8f", 0.224, 0.1174, 0.7992], ["S", "8f", 0.1393, 0.0273, 0.3265], ["Cl", "8f", 0.0052, 0.2511, 0.3969], ["Cl", "8f", 0.1742, 0.1346, 0.099], ["Cl", "8f", 0.2298, 0.329, 0.3543]], "relaxed_in": "r²SCAN+rVV10", "before_relaxation": {"source": "a measured one from the Crystallography Open Database", "space_group": "C2/c", "cell": {"a": 18.745, "b": 10.81, "c": 13.608, "beta": 125.78}, "sites": [["Al", "8f", 0.1304, 0.1828, 0.2097], ["C", "8f", 0.0223, 0.2011, 0.7224], ["C", "8f", 0.0226, 0.4237, 0.7247], ["C", "8f", 0.0434, 0.0834, 0.6856], ["C", "8f", 0.0449, 0.3133, 0.6973], ["C", "8f", 0.1884, 0.4752, 0.0423], ["C", "8f", 0.2258, 0.0855, 0.8591], ["H", "8f", 0.0106, 0.0324, 0.8621], ["H", "8f", 0.0389, 0.5, 0.2083], ["H", "8f", 0.0617, 0.104, 0.6325], ["H", "8f", 0.0756, 0.3143, 0.6613], ["H", "8f", 0.1392, 0.4214, 0.021], ["H", "8f", 0.1827, 0.4452, 0.5715], ["H", "8f", 0.1879, 0.4887, 0.9707], ["H", "8f", 0.221, 0.1669, 0.8882], ["H", "8f", 0.226, 0.1001, 0.7874], ["S", "8f", 0.1305, 0.008, 0.3144], ["Cl", "8f", 0.0037, 0.2371, 0.3962], ["Cl", "8f", 0.1718, 0.1162, 0.1038], ["Cl", "8f", 0.2178, 0.3098, 0.3442]]}}, "values": {"formation_energy_eV_per_atom": -0.46, "energy_above_hull_meV_per_atom": 57, "cohesive_energy_eV_per_atom": 4.36, "band_gap_eV": 4.43, "gap_is_direct": false, "least_direct_gap_eV": 4.44, "density_g_per_cm3": 1.59, "volume_Å3_per_atom": 12.86, "magnetic_order": "none", "covalent_groups_of_non_metals_per_formula_unit": {"C12H18S2": 1}, "dimensions_of_bonding": 0, "is_polar": false, "nearest_neighbours_Å": {"C–H": 1.08, "C–C": 1.39, "C–S": 1.83, "Al–Cl": 2.12}, "neighbours": {"Al": "3 Cl (2 at 2.12 and 1 at 2.13 Å) and 1 S at 2.35 Å [AlCl₃S tetrahedron, angles 102 to 114°]", "C1": "3 C (1 at 1.39, 1 at 1.41 and 1 at 1.50 Å)", "C2 and C4": "1 H at 1.08 Å and 2 C at 1.39 Å (C–C–C 120 to 121°)", "C3 and C6": "2 H at 1.09 Å (108 to 109° apart), 1 C at 1.50 to 1.51 Å and 1 S at 1.83 to 1.84 Å (C–C–S 113 to 114°)", "C5": "3 H at 1.09 Å and 1 C at 1.51 Å", "H1, H2, H3, H4, H5, H6, H7, H8 and H9": "1 C at 1.08 to 1.09 Å", "S": "2 C at 1.83 and 1.84 Å (100° apart) and 1 Al at 2.35 Å", "Cl1, Cl2 and Cl3": "1 Al at 2.12 to 2.13 Å"}, "lowest_mixture_of_other_formulas": [{"formula": "AlC2H7SCl4", "space_group": "P2_1/c", "share_of_atoms": 0.5, "formation_energy_eV_per_atom": -0.742}, {"formula": "CH4", "space_group": "I-43m", "share_of_atoms": 0.271, "formation_energy_eV_per_atom": -0.258, "structure_is_from": "the Materials Project"}, {"formula": "C", "share_of_atoms": 0.179}, {"formula": "Al2S3", "space_group": "I4_1/amd", "share_of_atoms": 0.028, "formation_energy_eV_per_atom": -1.26, "structure_is_from": "the Materials Project"}, {"formula": "AlCl3", "space_group": "C2/m", "share_of_atoms": 0.022, "formation_energy_eV_per_atom": -1.856, "structure_is_from": "the Materials Project"}], "energy_above_that_mixture_meV_per_atom": 57}, "measured": ["The calculation began from the structure of COD 7029102 (George et al., Dalton transactions, 2014, doi:10.1039/c3dt52991f)."], "notes_on_the_results": {"notes": ["DFT reaches this structure both by itself and after a learned potential has taken the relaxation's first steps. No distortion of lower symmetry was looked for, except any that an order of spins or orbitals brings, so the crystal may be unstable against one.", "The crystal's relaxation moved far from the starting structure.", "Its volume ends 8% smaller than in the measured structure from which it began. The calculation leaves out thermal and zero-point expansion.", "The strongest bonds, judged by their lengths, form separate Al₂C₁₂H₁₈S₂Cl₆ groups, and the shortest contact between those is H–H at 2.40 Å. Between atoms other than H it is C–C at 3.50 Å.", "The formation energy is relative to fcc Al, graphite, H₂ molecules, orthorhombic S₈ and Cl₂ molecules.", "No moments survive from a start with parallel spins.", "The band gap is indirect, from the zone-boundary point k = (0.5, 0.5, −0.5) to Γ. The least direct gap lies at a point near k = (0, 0.53, 0). Here k is in the reciprocal axes of the conventional cell."]}, "run_times": {"relaxation_and_ground_state": ["The learned potential PET-MAD, first guess at the structure, which DFT may not use (80 atoms): 18 s on 4 vCPUs (Intel Xeon).", "r²SCAN+rVV10 single point, 2 runs (80 atoms, spin-polarised): 18 s (8 k-points) and 26 s (12 k-points) on 16 vCPUs (Intel Xeon).", "r²SCAN+rVV10 relaxation, 5 runs (80 atoms): from 17 s (45 k-points, 2 steps) to 51 s (9 k-points, 11 steps) on 16 vCPUs, summing to 2.8 min.", "r²SCAN+rVV10 single point with band energies, 2 runs (80 atoms, 16 k-points): 14 s (bands at 22 k-points) and 26 s (bands at 48 k-points) on 16 vCPUs (AMD EPYC).", "Together these used 68 vCPU-minutes."]}}